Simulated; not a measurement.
{"material": "amorphous SiO₂/largely crystalline HfO₂ with an oxide layer of 75% Po and 25% Lu", "family": "dipole layers between amorphous silica and largely crystalline hafnia", "design": {"dopant": "Lu", "codopant": "Po", "share": 75}, "added_cations_1e14_per_cm2": {"Lu": 1.81, "Po": 5.44}, "method": "Learned potentials made this structure. NEP89 quenched the two films, and PET-MAD relaxed them, and then, with every mass set to 25 u, melted the middle of the stack at 5000 K, held it at 3200 K for 4.5 ps, cooled it to 1400 K in 9 ps and then to 100 K, and relaxed it. r²SCAN at 500 eV (PAW, Γ point, dipole correction) then relaxed it for up to 12 steps, towards 0.12 eV/Å. Atoms tagged 0 stayed where the potentials put them, and those tagged 2 moved as one body. The undoped stacks' and crystalline oxides' values were calculated beforehand in the DFT code, with the same PAW files. A threshold shift is the vacuum step of a blank, which is the same stack with a layer of HfO₂, less this stack's.", "check_against_measurements": "This method missed its check: for six elements, differences between mean shifts were 0.32 V off, where 0.25 was allowed and predicting no change gives 0.44. That supports a large change's direction, and not its size. The other quantities are unchecked. No measured shift was compared for Lu. No measured shift was compared for Po.", "limits": "There is no silicon channel, gate metal or fixed charge, and the layer was put at the interface by hand. The potentials have no explicit long-range electrostatics. PET-MAD's energies favour large dipoles more than r²SCAN's do, so it probably exaggerates differences between layers. The slab's free faces can set its gap. The melt's height is fixed by an assumed volume for each oxide, which the added thickness mostly repeats.", "note": "This is one small glass. Its step scatters from glass to glass by 0.6 to 1.2 V, depending on the layer, so only the mean of many is a prediction. A state's shares are as the DFT code divides it among the atoms, and another division would give other shares.", "zero_of_the_shifts": "The blank only adds HfO₂ to HfO₂, which should shift nothing, yet its vacuum step lies 0.26 ± 0.05 V from that of the stack with no layer, for an unknown cause. So the zero of these shifts is unsure by about that much, and those from the blank were mostly more negative than the measured ones.", "threshold_shift_of_all_cells_V": {"mean": -0.796, "standard_error": 0.071, "cells": 125, "mean_from_the_stack_with_no_layer": -0.527}, "r2SCAN": {"vacuum_step_hafnia_less_silica_eV": -0.494, "slab_gap_eV": 2.598, "highest_filled_state_shares": {"Si": 0.0, "O": 0.96, "Hf": 0.04, "Po": 0.0, "Lu": 0.0}, "lowest_empty_state_shares": {"Si": 0.03, "O": 0.47, "Hf": 0.01, "Po": 0.49, "Lu": 0.01}, "threshold_shift_V": -1.527, "largest_force_left_eV_per_angstrom": 0.085, "dopants": {"Lu": {"effective_coordination_number": 6.36, "oxygen_bond_angstrom": 2.279, "share_of_its_oxygens_on_Si": 0.54, "share_of_its_oxygens_on_Hf": 0.38}, "Po": {"effective_coordination_number": 3.98, "oxygen_bond_angstrom": 2.107, "share_of_its_oxygens_on_Si": 0.46, "share_of_its_oxygens_on_Hf": 0.42}}, "Si_O_Si_bridges": 41, "oxygens_on_one_Si": 14, "O_O_bonds": 0}, "structure_from_the_learned_potentials": {"cell_angstrom": [10.5, 10.5, 29.0], "elements": "Si O O Si O O Si O O O O O O O O O O O Si Si O Si O O O O Si Si O O Si O O Si Si O Si O Si Si O O O O Si Si O O O O O O O Si Si O O O Si Si Si O O Si O O O Si O O O Si O Hf Hf O Hf O O O Hf O O Hf O O O O O O Hf Hf Hf O O O O Hf O Hf Hf O O Hf Hf O O Hf O Hf Hf O Hf O Hf O Hf O O O O O Hf O O Hf O O O Hf O O O O O O O O O O O Hf O Hf O Po O Po O Po O Lu O Lu Po O O O O O O O O Po Po O O", "tags": "11011001011100100110111101100100010001010000011110010010001101101000101011122212211221222112121122221112122112222112111122112212112121122122111211111111111111111111111", "positions_angstrom": [[3.633, 9.667, 11.304], [3.098, 6.645, 9.568], [6.627, 9.704, 5.177], [0.458, 3.158, 11.952], [8.015, 6.073, 12.209], [6.718, 4.893, 7.371], [4.509, 2.993, 8.084], [5.88, 2.946, 8.92], [7.6, 8.615, 7.469], [10.087, 4.046, 12.978], [1.2, 6.56, 11.614], [6.669, 9.953, 9.81], [5.556, 5.339, 5.034], [1.045, 4.351, 5.695], [3.843, 9.904, 9.716], [8.348, 3.036, 8.034], [1.243, 9.675, 5.308], [7.492, 4.78, 9.919], [8.668, 10.474, 13.267], [0.204, 8.68, 6.084], [3.351, 8.058, 11.544], [6.264, 0.257, 11.211], [2.372, 10.331, 12.102], [7.499, 7.406, 9.866], [4.457, 6.346, 7.153], [5.108, 9.791, 12.015], [2.083, 7.372, 10.621], [7.862, 9.688, 6.254], [9.864, 2.401, 5.997], [0.641, 1.816, 12.836], [4.021, 10.445, 8.194], [7.293, 3.114, 5.586], [2.915, 6.08, 5.061], [1.002, 2.192, 9.423], [3.371, 5.82, 8.216], [4.822, 3.277, 6.505], [7.117, 3.914, 8.615], [0.596, 0.638, 9.143], [1.555, 5.878, 5.95], [7.188, 6.118, 10.817], [3.652, 4.265, 8.634], [3.831, 10.454, 5.073], [1.917, 5.953, 7.531], [3.85, 1.557, 8.283], [6.113, 4.17, 6.032], [1.086, 0.267, 13.033], [5.597, 6.141, 11.202], [8.08, 9.121, 13.919], [5.431, 1.612, 11.118], [1.891, 1.73, 5.926], [5.171, 9.845, 7.212], [2.394, 2.143, 10.267], [8.015, 0.734, 6.742], [0.844, 2.901, 6.431], [3.305, 7.364, 15.741], [9.223, 9.119, 5.576], [2.683, 10.059, 7.358], [0.941, 3.118, 8.044], [0.235, 9.553, 9.158], [7.716, 8.844, 9.15], [2.395, 0.167, 5.871], [8.803, 1.155, 14.392], [7.81, 7.79, 19.678], [8.362, 2.306, 6.563], [10.181, 10.015, 12.707], [4.749, 7.971, 5.154], [0.517, 7.113, 5.693], [4.431, 6.442, 5.539], [9.189, 9.377, 9.598], [0.293, 8.938, 7.691], [10.41, 2.845, 10.468], [5.069, 9.499, 5.613], [5.597, 1.598, 17.925], [4.366, 10.334, 17.803], [6.389, 1.938, 19.771], [3.755, 9.09, 22.147], [4.873, 7.341, 22.436], [6.238, 0.338, 23.908], [1.668, 3.913, 14.981], [3.754, 5.595, 22.147], [4.87, 0.34, 22.433], [5.626, 10.4, 15.949], [1.455, 0.309, 14.619], [7.536, 9.084, 23.536], [3.755, 2.092, 22.145], [8.201, 8.042, 16.868], [9.006, 5.587, 22.147], [6.282, 2.084, 21.949], [8.68, 0.334, 23.958], [2.759, 4.745, 19.088], [6.358, 8.996, 19.896], [2.288, 9.088, 23.54], [9.401, 4.196, 18.069], [3.431, 3.842, 23.959], [2.478, 10.045, 18.559], [7.373, 6.396, 15.124], [8.68, 3.833, 23.957], [4.87, 3.843, 22.433], [8.685, 7.336, 23.964], [7.533, 2.084, 23.534], [6.454, 6.894, 16.95], [8.02, 0.031, 17.27], [3.798, 5.176, 13.035], [2.285, 2.09, 23.535], [9.044, 7.892, 15.078], [0.989, 3.841, 23.909], [9.007, 9.084, 22.147], [1.307, 9.952, 16.632], [2.392, 7.317, 19.843], [10.124, 7.336, 22.439], [10.12, 3.836, 22.434], [1.036, 9.079, 21.956], [7.535, 5.585, 23.536], [10.419, 0.156, 20.294], [1.3, 9.014, 19.879], [3.437, 7.343, 23.966], [9.278, 0.642, 18.697], [5.279, 5.642, 17.943], [2.458, 6.209, 16.535], [0.017, 9.089, 18.23], [6.284, 9.082, 21.952], [6.243, 7.336, 23.91], [1.13, 5.679, 19.85], [5.252, 3.737, 20.249], [6.239, 3.839, 23.908], [2.285, 5.591, 23.539], [10.376, 7.396, 20.299], [1.032, 2.084, 21.951], [4.897, 7.034, 15.594], [9.266, 7.394, 18.477], [6.283, 5.586, 21.951], [7.627, 0.384, 12.079], [1.033, 5.584, 21.954], [3.165, 0.992, 16.453], [10.175, 4.199, 20.055], [3.431, 0.342, 23.958], [9.005, 2.083, 22.144], [5.016, 0.28, 20.013], [0.994, 7.335, 23.914], [0.989, 0.34, 23.909], [7.586, 0.26, 19.91], [4.517, 5.554, 19.683], [5.082, 7.382, 20.374], [10.121, 0.335, 22.434], [3.14, 8.844, 16.379], [8.331, 4.858, 13.995], [1.297, 8.668, 10.02], [3.787, 3.162, 11.53], [5.442, 2.248, 14.809], [4.115, 0.772, 14.585], [0.077, 1.015, 17.05], [0.09, 2.353, 15.302], [0.111, 5.932, 18.111], [1.462, 5.578, 13.469], [4.747, 6.894, 13.002], [8.041, 5.681, 17.92], [9.048, 3.713, 15.967], [1.834, 4.013, 11.936], [5.563, 8.674, 18.012], [0.266, 8.595, 15.628], [0.814, 3.497, 17.398], [3.324, 2.185, 13.166], [2.804, 7.308, 14.171], [2.615, 4.151, 16.806], [7.006, 1.456, 16.212], [9.869, 6.158, 14.346], [8.261, 2.51, 18.745]]}, "structure_after_r2SCAN": {"cell_angstrom": [10.5, 10.5, 29.0], "elements": "Si O O Si O O Si O O O O O O O O O O O Si Si O Si O O O O Si Si O O Si O O Si Si O Si O Si Si O O O O Si Si O O O O O O O Si Si O O O Si Si Si O O Si O O O Si O O O Si O Hf Hf O Hf O O O Hf O O Hf O O O O O O Hf Hf Hf O O O O Hf O Hf Hf O O Hf Hf O O Hf O Hf Hf O Hf O Hf O Hf O O O O O Hf O O Hf O O O Hf O O O O O O O O O O O Hf O Hf O Po O Po O Po O Lu O Lu Po O O O O O O O O Po Po O O", "tags": "11011001011100100110111101100100010001010000011110010010001101101000101011122212211221222112121122221112122112222112111122112212112121122122111211111111111111111111111", "positions_angstrom": [[3.737, 9.649, 11.272], [3.11, 6.644, 9.563], [6.627, 9.704, 5.177], [0.545, 3.215, 11.879], [7.955, 6.078, 12.194], [6.718, 4.893, 7.371], [4.509, 2.993, 8.084], [5.871, 2.963, 8.936], [7.6, 8.615, 7.469], [10.158, 4.056, 12.911], [1.23, 6.622, 11.61], [6.714, 9.987, 9.753], [5.556, 5.339, 5.034], [1.045, 4.351, 5.695], [3.907, 9.884, 9.691], [8.348, 3.036, 8.034], [1.243, 9.675, 5.308], [7.551, 4.771, 9.896], [8.782, 10.528, 13.123], [0.204, 8.68, 6.084], [3.426, 8.058, 11.496], [6.333, 0.29, 11.152], [2.496, 10.359, 12.038], [7.482, 7.414, 9.846], [4.457, 6.346, 7.153], [5.222, 9.773, 11.959], [2.122, 7.41, 10.608], [7.862, 9.688, 6.254], [9.864, 2.401, 5.997], [0.798, 1.871, 12.741], [4.021, 10.445, 8.194], [7.293, 3.114, 5.586], [2.915, 6.08, 5.061], [1.014, 2.188, 9.408], [3.371, 5.82, 8.216], [4.822, 3.277, 6.505], [7.117, 3.914, 8.615], [0.582, 0.643, 9.135], [1.555, 5.878, 5.95], [7.194, 6.104, 10.77], [3.652, 4.265, 8.634], [3.831, 10.454, 5.073], [1.917, 5.953, 7.531], [3.85, 1.557, 8.283], [6.113, 4.17, 6.032], [1.196, 0.31, 12.92], [5.588, 6.073, 11.085], [8.19, 9.173, 13.762], [5.456, 1.62, 11.104], [1.891, 1.73, 5.926], [5.171, 9.845, 7.212], [2.407, 2.148, 10.244], [8.015, 0.734, 6.742], [0.844, 2.901, 6.431], [3.478, 7.369, 15.586], [9.223, 9.119, 5.576], [2.683, 10.059, 7.358], [0.941, 3.118, 8.044], [0.246, 9.555, 9.156], [7.733, 8.841, 9.136], [2.395, 0.167, 5.871], [8.944, 1.2, 14.242], [8.05, 7.794, 19.427], [8.362, 2.306, 6.563], [10.287, 10.09, 12.533], [4.749, 7.971, 5.154], [0.517, 7.113, 5.693], [4.431, 6.442, 5.539], [9.21, 9.344, 9.606], [0.293, 8.938, 7.691], [10.433, 2.88, 10.43], [5.069, 9.499, 5.613], [5.805, 1.62, 17.724], [4.568, 10.354, 17.637], [6.616, 1.925, 19.573], [4.029, 9.029, 21.918], [5.147, 7.28, 22.207], [6.512, 0.277, 23.679], [1.826, 3.906, 14.819], [4.028, 5.534, 21.918], [5.144, 0.279, 22.204], [5.826, 10.407, 15.75], [1.552, 0.327, 14.497], [7.81, 9.023, 23.308], [4.029, 2.031, 21.916], [8.407, 8.028, 16.678], [9.28, 5.526, 21.919], [6.556, 2.023, 21.721], [8.954, 0.273, 23.729], [2.974, 4.672, 18.843], [6.586, 8.969, 19.688], [2.562, 9.027, 23.311], [9.606, 4.171, 17.889], [3.705, 3.781, 23.731], [2.696, 10.053, 18.378], [7.491, 6.387, 14.978], [8.954, 3.772, 23.728], [5.144, 3.782, 22.204], [8.959, 7.275, 23.735], [7.807, 2.022, 23.305], [6.628, 6.914, 16.804], [8.237, 0.012, 17.067], [3.944, 5.134, 13.022], [2.559, 2.03, 23.306], [9.178, 7.912, 14.88], [1.263, 3.78, 23.68], [9.281, 9.023, 21.918], [1.466, 9.931, 16.451], [2.663, 7.241, 19.597], [10.398, 7.275, 22.21], [10.394, 3.774, 22.205], [1.31, 9.018, 21.727], [7.809, 5.524, 23.308], [10.672, 0.082, 20.058], [1.556, 8.949, 19.666], [3.711, 7.282, 23.737], [9.491, 0.603, 18.526], [5.478, 5.603, 17.733], [2.658, 6.167, 16.318], [0.27, 9.026, 18.0], [6.558, 9.021, 21.723], [6.517, 7.275, 23.681], [1.361, 5.629, 19.631], [5.484, 3.7, 20.015], [6.513, 3.778, 23.679], [2.559, 5.53, 23.31], [10.629, 7.343, 20.06], [1.306, 2.023, 21.723], [5.07, 7.066, 15.424], [9.506, 7.352, 18.254], [6.557, 5.525, 21.722], [7.717, 0.471, 11.973], [1.307, 5.524, 21.725], [3.369, 1.049, 16.27], [10.412, 4.148, 19.829], [3.705, 0.281, 23.729], [9.278, 2.022, 21.915], [5.244, 0.241, 19.783], [1.268, 7.274, 23.686], [1.263, 0.279, 23.68], [7.811, 0.232, 19.705], [4.722, 5.523, 19.483], [5.35, 7.33, 20.135], [10.395, 0.274, 22.205], [3.292, 8.851, 16.208], [8.44, 4.833, 13.948], [1.344, 8.704, 10.0], [3.817, 3.19, 11.474], [5.65, 2.298, 14.647], [4.336, 0.831, 14.438], [0.262, 0.998, 16.886], [0.272, 2.352, 15.15], [0.345, 5.874, 17.886], [1.558, 5.621, 13.446], [4.872, 6.847, 12.91], [8.261, 5.662, 17.741], [9.176, 3.695, 15.79], [1.909, 4.098, 11.842], [5.761, 8.681, 17.801], [0.409, 8.594, 15.394], [1.001, 3.432, 17.19], [3.414, 2.233, 13.114], [2.976, 7.35, 14.015], [2.791, 4.107, 16.622], [7.223, 1.437, 16.067], [9.984, 6.139, 14.253], [8.464, 2.476, 18.538]]}, "run_times": ["melt and quench of 2 cells with the learned potential PET-MAD, 64 runs (167 atoms): 2,198 to 5,566 s each on 4 vCPUs (AMD EPYC, Intel Xeon).", "r²SCAN relaxation, 126 runs (167 atoms): 464 to 2,508 s each on 16 vCPUs (AMD EPYC, Intel Xeon).", "HSE06 single point, 4 runs (167 atoms): 649 to 1,400 s each on 16 vCPUs (AMD EPYC, Intel Xeon)."]}